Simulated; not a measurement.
{"formula": "Sc12MgIn3", "space_group": "P4/mmm", "property": "relaxed structure and formation energy", "method": {"name": "r²SCAN", "program": "dft", "known_error": "On alloys and other crystals with few anions or none in our tests, it missed measured formation enthalpies by 0.05 eV per atom and volumes by 1.5% on average. Its competing phases and elements may have used any of our builds. Put on one zero, their energies agreed within 0.13 meV per atom in nine of ten, but about one magnetic run in fifty ended in another state."}, "notes": ["A learned potential took the relaxation's first steps, and DFT finished it. No distortion of lower symmetry was looked for, except any that an order of spins or orbitals brings, so the crystal may be unstable against one.", "The hull is built from a list of measured and predicted phases of these elements, in the same method. Most of those were relaxed by a learned potential and then loosely by DFT, which in a few left the potential's cell as it was.", "In our tests the cohesive energies of 22 transition metals missed by 0.4 eV per atom on average, and a compound carries its elements' errors in proportion.", "The states at the Fermi level are averaged over about 0.1 eV.", "A label such as Sc1 counts that element's sites, in the structure's order.", "The formation energy is relative to hcp Sc (ferromagnetic in r²SCAN, unlike the real metal; the moments lower that metal by about 40 meV per Sc atom), hcp Mg and tetragonal In.", "Our list of phases has no other structure of this formula, so none was compared.", "r²SCAN can give a metal moments that are too large, or that the real one lacks, and can choose the wrong order."], "caution": "Some of these results are doubtful; see the notes after them.", "values": {"formation_energy_eV_per_atom": -0.263, "energy_above_hull_meV_per_atom": 29, "cohesive_energy_eV_per_atom": 3.84, "band_gap_eV": 0.0, "states_at_fermi_level_per_eV_per_atom": 0.73, "unenhanced_sommerfeld_coefficient_mJ_per_K2_per_mol_of_atoms": 1.73, "density_g_per_cm3": 4.02, "volume_Å3_per_atom": 23.47, "magnetic_order": "ferromagnetic", "kind_of_order_is_decided_in_this_method": false, "net_moment_μB_per_formula_unit": 7.36, "dimensions_of_bonding": 3, "is_polar": false, "nearest_neighbours_Å": {"Sc–In": 3.19, "Sc–Sc": 3.2, "Sc–Mg": 3.21}, "neighbours": {"Sc1": "4 Mg at 3.21 Å and 8 Sc at 3.27 Å [cuboctahedron]", "Sc2, Sc3 and Sc5": "8 Sc at 3.20 to 3.21 Å and 4 In at 3.20 to 3.21 Å [cuboctahedron]", "Sc4": "2 In at 3.19 Å, 8 Sc (2 at 3.20, 4 at 3.21 and 2 at 3.27 Å) and 2 Mg at 3.27 Å [cuboctahedron]", "Mg": "12 Sc (4 at 3.21 and 8 at 3.27 Å) [cuboctahedron]", "In1 and In2": "12 Sc at 3.19 to 3.21 Å [cuboctahedron]"}, "lowest_mixture_of_other_formulas": [{"formula": "Sc3In", "space_group": "P6_3/mmc", "share_of_atoms": 0.75, "formation_energy_eV_per_atom": -0.382, "structure_is_from": "the Materials Project"}, {"formula": "Sc4Mg3", "space_group": "I4/mmm", "share_of_atoms": 0.146, "formation_energy_eV_per_atom": -0.036, "structure_is_from": "Alexandria"}, {"formula": "Sc", "share_of_atoms": 0.104}], "energy_above_that_mixture_meV_per_atom": 29}, "structure": {"cell": {"a": 4.533, "c": 18.274}, "sites": [["Sc", "1a", 0, 0, 0], ["Sc", "1b", 0, 0, 0.5], ["Sc", "2g", 0, 0, 0.2532], ["Sc", "4i", 0, 0.5, 0.1293], ["Sc", "4i", 0, 0.5, 0.3765], ["Mg", "1c", 0.5, 0.5, 0], ["In", "1d", 0.5, 0.5, 0.5], ["In", "2h", 0.5, 0.5, 0.2524]], "relaxed_in": "r²SCAN", "before_relaxation": {"source": "a calculated one from the Alexandria database", "space_group": "P4/mmm", "cell": {"a": 4.528, "c": 18.208}, "sites": [["Sc", "1a", 0, 0, 0], ["Sc", "1b", 0, 0, 0.5], ["Sc", "2g", 0, 0, 0.252], ["Sc", "4i", 0, 0.5, 0.128], ["Sc", "4i", 0, 0.5, 0.376], ["Mg", "1c", 0.5, 0.5, 0], ["In", "1d", 0.5, 0.5, 0.5], ["In", "2h", 0.5, 0.5, 0.2515]]}}, "notes_on_the_results": {"notes": ["The relaxed crystal is itself among the listed phases, one from Alexandria.", "The magnetic order is undecided, since the lowest states are too close to rank with confidence."]}, "run_times": {"relaxation_and_ground_state": ["The learned potential PET-MAD, first guess at the structure, which DFT may not use (16 atoms): 13 s on 4 vCPUs (AMD EPYC).", "r²SCAN single point, 2 runs (16 atoms): 22 s (144 k-points, light settings) and 29 s (32 k-points, spin-polarised) on 4 vCPUs (AMD EPYC).", "r²SCAN single point, 33 runs (spin-polarised): from 13 s (16 atoms, 144 k-points, light settings) to 5.8 min (32 atoms, 288 k-points) on 16 vCPUs (AMD EPYC), summing to 30 min.", "r²SCAN relaxation, 2 runs (spin-polarised): 22 s (16 atoms, 98 k-points, 4 steps) and 11 min (32 atoms, 288 k-points, 6 steps) on 16 vCPUs (AMD EPYC).", "r²SCAN single point, 2 runs (16 atoms, 144 k-points, spin-polarised, light settings): 68 s to 5.9 min each on 16 vCPUs (AMD EPYC).", "r²SCAN single point with band energies (16 atoms, 576 k-points, bands at 85 k-points, spin-polarised): 77 s on 16 vCPUs (AMD EPYC).", "Together these used 13 vCPU-hours."]}}